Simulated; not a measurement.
{"pair": "Se–W", "atomic_numbers": [34, 74], "series": ["Short-range repulsion between Se and another atom", "Short-range repulsion between W and another atom"], "about": "The energy of two neutral atoms as they're pushed together, over that of the separate atoms in the same method. It sets how an ion scatters and slows in plasma etching, sputtering and implantation. Each value is that of the lowest electronic state found with the nuclei at rest. A real collision can be too fast to stay in that state, and can eject electrons, and in a solid the neighbours change the last few eV.", "method": "All-electron calculations in PySCF, spin-unrestricted, with scalar relativity (spin-free X2C), Gaussian nuclei, density fitting and no spin–orbit coupling. The basis is Dyall's uncontracted all-electron triple-zeta one, to which we added even-tempered diffuse functions, and d and f functions in its gaps. It has no counterpoise correction. Of the functionals, r²SCAN is the main one, and only ωB97M-V has a term for dispersion.", "search": "At each distance r²SCAN searched the spins and the numbers of filled σ, π, δ and φ orbitals, in the like double-zeta basis, with real orbitals and the symmetry C2v. It moved one electron at a time, tried the neighbouring distances' configurations and orbitals, and tried opposite spins on the two atoms. The other methods ranked up to twelve of its configurations within 2 eV of its lowest, in that basis. Its own lowest few and each of theirs were then run in the triple-zeta basis, where each method gives its lowest. They all start from r²SCAN's orbitals, so they can miss a state that it puts higher or lacks, as where Hartree–Fock would part the two spins further, or slide into another of the same symmetry. No solution's stability was tested, so one may be a saddle point, and too high. For each free atom, up to eight within 2 eV were run in every method. A d-block atom was also run from every high-spin filling of its s and d orbitals, and of their hybrids. Under about 100 eV, Hartree–Fock then made a like search of its own for the pair, and gives the lower of its two results. MP2 and CCSD(T) weren't run on that search's states.", "correlated_methods": "CCSD(T) is unrestricted MP2 in the triple-zeta basis, plus the difference between CCSD(T) and MP2 in the double-zeta one, without its highest empty orbitals. For the pair it's the lowest over the configurations that are lowest in r²SCAN, ωB97M-V or MP2. A run with an amplitude over 0.6 has broken down, and isn't counted, for the pair or for an atom. CCSD(T) also needs the same Hartree–Fock determinant in both bases. So under 100 eV it isn't given where a jump in the difference between their MP2 correlation energies suggests otherwise, as at about 0.2% of points. MP2 and CCSD(T) correlate the outer 44 of the 108 electrons, and are given only at distances where a gap still lies between those and the rest. In MP2 tests of four heavy pairs that freeze shallow shells, that raised the repulsion by up to 4% at 20 to 110 eV, and by up to 16% at a few eV.", "formulas": "ZBL, Kr–C and Molière aren't calculations of this pair. They're the general screened Coulomb formulas that simulators of sputtering and implantation use, with the last two on Firsov's screening length, as in SDTrimSP's manual (Mutzke et al., report IPP 2019-02).", "numerical_checks": "A sample of 89 pairs was searched again, about twice as widely. Atoms with open d shells are the hardest to search, and there is one such atom in 39 of those pairs, and two in 14. Of the sample's 1845 distances, the second search was over 0.05 eV lower at 5 (at worst by 0.08 eV, for Mg–La at 2.2 Å, or 4% of its energy of 2.11 eV), and the first at 4 (at worst by 0.12 eV, for Br–Zr at 2 Å, or 7.1% of its energy of -1.67 eV). At 24 test geometries of 12 pairs, a much finer grid, exact integrals on the same density, and dropping fewer nearly dependent functions each moved r²SCAN's repulsion by at most 0.004 eV, and at most 0.7%.", "lab_check": "This sort of pair hasn't been checked against measurements, which we have only for pairs of noble gases. Pairs of noble gases missed our check against 26 curves of 14 pairs, which were fitted to the scattering of fast beams between 1954 and 1974, and mostly come from one review (Leonas, Sov. Phys. Usp. 15, 266 (1973)). At the middles of those curves, from 0.4 to 78 eV, r²SCAN's closest approach is off by a mean 5.4% (the mark was 5%, the signed mean is +3.7% and the worst 13%), CCSD(T)'s by 5.4% and the ZBL formula's by 9.7%. In its changes between pairs, of a mean 0.61 Å, r²SCAN is off by 21% (the mark was a third), with the right sign in 219 of the 222 over 0.1 Å.", "doubts": ["All the methods lack spin–orbit coupling, which is strong in W. In rough tests of six pairs with W, Pt, Pb or Bi (smeared r²SCAN without spin, in the double-zeta basis), it raised the repulsion by 8 to 48% at 2 to 5 eV, and moved it by up to 5% near 35 eV, and by at most 0.6% over 200 eV. So the last few eV are probably too low, and the free atom's spin needn't be the real one's.", "Some of these results are doubtful; see the notes after them."], "free_atoms_in_r²SCAN": {"Se": {"spin": 2, "highest_filled_level_eV": -5.98}, "W": {"spin": 6, "highest_filled_level_eV": -4.3}}, "energies_eV": [{"distance_Å": 0.35, "r²SCAN": 8622.8, "LDA": 8603.4, "PBE0": 8617.2, "ωB97M-V": 8621.3, "Hartree–Fock": 8624.0, "ZBL": 9568.8, "Kr–C": 8700.9, "Molière": 9875.6}, {"distance_Å": 0.4, "r²SCAN": 5872.9, "LDA": 5857.5, "PBE0": 5869.4, "ωB97M-V": 5872.8, "Hartree–Fock": 5875.5, "ZBL": 6594.4, "Kr–C": 5946.5, "Molière": 7059.3}, {"distance_Å": 0.45, "r²SCAN": 4136.6, "LDA": 4123.8, "PBE0": 4134.1, "ωB97M-V": 4137.1, "Hartree–Fock": 4140.9, "ZBL": 4673.1, "Kr–C": 4173.6, "Molière": 5153.6}, {"distance_Å": 0.5, "r²SCAN": 2971.3, "LDA": 2960.1, "PBE0": 2969.7, "ωB97M-V": 2972.0, "Hartree–Fock": 2978.0, "ZBL": 3387.3, "Kr–C": 2994.5, "Molière": 3821.0}, {"distance_Å": 0.6, "r²SCAN": 1554.5, "LDA": 1546.4, "PBE0": 1553.6, "ωB97M-V": 1555.0, "Hartree–Fock": 1559.0, "MP2": 1549.8, "CCSD(T)": 1552.2, "ZBL": 1875.7, "Kr–C": 1624.7, "Molière": 2170.6}, {"distance_Å": 0.7, "r²SCAN": 859.7, "LDA": 853.5, "PBE0": 859.3, "ωB97M-V": 860.2, "Hartree–Fock": 863.9, "MP2": 855.2, "CCSD(T)": 857.2, "ZBL": 1094.8, "Kr–C": 929.6, "Molière": 1271.4}, {"distance_Å": 0.8, "r²SCAN": 506.7, "LDA": 501.3, "PBE0": 506.6, "ωB97M-V": 507.2, "Hartree–Fock": 511.8, "MP2": 503.0, "CCSD(T)": 504.9, "ZBL": 664.6, "Kr–C": 552.6, "Molière": 760.8}, {"distance_Å": 0.9, "r²SCAN": 311.1, "LDA": 306.2, "PBE0": 311.2, "ωB97M-V": 311.6, "Hartree–Fock": 317.2, "MP2": 308.0, "CCSD(T)": 309.9, "ZBL": 416.2, "Kr–C": 337.8, "Molière": 462.6}, {"distance_Å": 1.0, "r²SCAN": 195.0, "LDA": 190.5, "PBE0": 195.1, "ωB97M-V": 195.4, "Hartree–Fock": 201.6, "MP2": 192.2, "CCSD(T)": 194.2, "ZBL": 267.5, "Kr–C": 210.7, "Molière": 284.8}, {"distance_Å": 1.1, "r²SCAN": 124.2, "LDA": 120.1, "PBE0": 124.3, "ωB97M-V": 124.5, "Hartree–Fock": 130.8, "MP2": 121.5, "CCSD(T)": 123.5, "ZBL": 175.9, "Kr–C": 133.5, "Molière": 177.1}, {"distance_Å": 1.2, "r²SCAN": 79.98, "LDA": 76.71, "PBE0": 80.31, "ωB97M-V": 80.51, "Hartree–Fock": 86.08, "MP2": 78.15, "CCSD(T)": 79.76, "ZBL": 118.0, "Kr–C": 85.57, "Molière": 111.1}, {"distance_Å": 1.3, "r²SCAN": 50.91, "LDA": 47.76, "PBE0": 51.09, "ωB97M-V": 51.11, "Hartree–Fock": 56.61, "MP2": 49.26, "CCSD(T)": 50.64, "ZBL": 80.65, "Kr–C": 55.35, "Molière": 70.16}, {"distance_Å": 1.4, "r²SCAN": 30.97, "LDA": 28.11, "PBE0": 31.13, "ωB97M-V": 31.09, "Hartree–Fock": 36.32, "MP2": 29.48, "CCSD(T)": 30.73, "ZBL": 56.06, "Kr–C": 36.07, "Molière": 44.57}, {"distance_Å": 1.5, "r²SCAN": 17.92, "LDA": 15.29, "PBE0": 18.06, "ωB97M-V": 17.96, "Hartree–Fock": 22.97, "MP2": 16.58, "CCSD(T)": 17.66, "ZBL": 39.56, "Kr–C": 23.64, "Molière": 28.46}, {"distance_Å": 1.6, "r²SCAN": 9.363, "LDA": 6.922, "PBE0": 9.485, "ωB97M-V": 9.348, "Hartree–Fock": 14.14, "MP2": 8.164, "CCSD(T)": 9.066, "ZBL": 28.31, "Kr–C": 15.58, "Molière": 18.25}, {"distance_Å": 1.8, "r²SCAN": 0.304, "LDA": -1.852, "PBE0": 0.406, "ωB97M-V": 0.207, "Hartree–Fock": 4.295, "MP2": -0.461, "CCSD(T)": -0.073, "ZBL": 15.03, "Kr–C": 6.844, "Molière": 7.594}, {"distance_Å": 2.0, "r²SCAN": -2.972, "LDA": -4.945, "PBE0": -2.885, "ωB97M-V": -3.102, "Hartree–Fock": 0.18, "MP2": -3.364, "CCSD(T)": -3.345, "ZBL": 8.291, "Kr–C": 3.047, "Molière": 3.199}, {"distance_Å": 2.2, "r²SCAN": -3.992, "LDA": -5.455, "PBE0": -3.803, "ωB97M-V": -3.711, "Hartree–Fock": -1.213, "MP2": -3.691, "CCSD(T)": -3.962, "ZBL": 4.714, "Kr–C": 1.37, "Molière": 1.361}], "closest_approach": {"about": "The turning point of a head-on collision with that energy in the centre-of-mass frame, by interpolating each method's energies.", "values": [{"energy_eV": 1, "distance_Å": {"r²SCAN": 1.774, "LDA": 1.711, "PBE0": 1.778, "ωB97M-V": 1.771, "Hartree–Fock": 1.939, "MP2": 1.746, "CCSD(T)": 1.762, "ZBL": 2.788, "Kr–C": 2.279, "Molière": 2.273}, "formulas'_errors_in_%_of_r²SCAN's_distance": {"ZBL": 57.1, "Kr–C": 28.5, "Molière": 28.1}, "of_the_methods_but_Hartree–Fock": {"spread_in_%_of_r²SCAN's_distance": 3.8, "against_ZBL": "all stop the atoms closer together"}}, {"energy_eV": 3, "distance_Å": {"r²SCAN": 1.717, "LDA": 1.667, "PBE0": 1.72, "ωB97M-V": 1.715, "Hartree–Fock": 1.845, "MP2": 1.694, "CCSD(T)": 1.708, "ZBL": 2.366, "Kr–C": 2.004, "Molière": 2.015}, "formulas'_errors_in_%_of_r²SCAN's_distance": {"ZBL": 37.8, "Kr–C": 16.7, "Molière": 17.3}, "of_the_methods_but_Hartree–Fock": {"spread_in_%_of_r²SCAN's_distance": 3.1, "against_ZBL": "all stop the atoms closer together"}}, {"energy_eV": 10, "distance_Å": {"r²SCAN": 1.591, "LDA": 1.558, "PBE0": 1.593, "ωB97M-V": 1.591, "Hartree–Fock": 1.665, "MP2": 1.574, "CCSD(T)": 1.587, "ZBL": 1.936, "Kr–C": 1.707, "Molière": 1.737}, "formulas'_errors_in_%_of_r²SCAN's_distance": {"ZBL": 21.7, "Kr–C": 7.3, "Molière": 9.2}, "of_the_methods_but_Hartree–Fock": {"spread_in_%_of_r²SCAN's_distance": 2.2, "against_ZBL": "all stop the atoms closer together"}}, {"energy_eV": 30, "distance_Å": {"r²SCAN": 1.406, "LDA": 1.388, "PBE0": 1.407, "ωB97M-V": 1.407, "Hartree–Fock": 1.442, "MP2": 1.397, "CCSD(T)": 1.405, "ZBL": 1.582, "Kr–C": 1.443, "Molière": 1.488}, "formulas'_errors_in_%_of_r²SCAN's_distance": {"ZBL": 12.5, "Kr–C": 2.7, "Molière": 5.8}, "of_the_methods_but_Hartree–Fock": {"spread_in_%_of_r²SCAN's_distance": 1.3, "against_ZBL": "all stop the atoms closer together"}}, {"energy_eV": 100, "distance_Å": {"r²SCAN": 1.149, "LDA": 1.141, "PBE0": 1.15, "ωB97M-V": 1.15, "Hartree–Fock": 1.164, "MP2": 1.144, "CCSD(T)": 1.148, "ZBL": 1.243, "Kr–C": 1.165, "Molière": 1.223}, "formulas'_errors_in_%_of_r²SCAN's_distance": {"ZBL": 8.2, "Kr–C": 1.3, "Molière": 6.4}, "of_the_methods_but_Hartree–Fock": {"spread_in_%_of_r²SCAN's_distance": 0.8, "against_ZBL": "all stop the atoms closer together"}}, {"energy_eV": 300, "distance_Å": {"r²SCAN": 0.908, "LDA": 0.904, "PBE0": 0.908, "ωB97M-V": 0.908, "Hartree–Fock": 0.912, "MP2": 0.905, "CCSD(T)": 0.907, "ZBL": 0.974, "Kr–C": 0.925, "Molière": 0.989}, "formulas'_errors_in_%_of_r²SCAN's_distance": {"ZBL": 7.3, "Kr–C": 1.9, "Molière": 9.0}, "of_the_methods_but_Hartree–Fock": {"spread_in_%_of_r²SCAN's_distance": 0.4, "against_ZBL": "all stop the atoms closer together"}}, {"energy_eV": 1000, "distance_Å": {"r²SCAN": 0.673, "LDA": 0.672, "PBE0": 0.673, "ωB97M-V": 0.673, "Hartree–Fock": 0.674, "MP2": 0.672, "CCSD(T)": 0.673, "ZBL": 0.718, "Kr–C": 0.686, "Molière": 0.746}, "formulas'_errors_in_%_of_r²SCAN's_distance": {"ZBL": 6.6, "Kr–C": 1.9, "Molière": 10.8}, "of_the_methods_but_Hartree–Fock": {"spread_in_%_of_r²SCAN's_distance": 0.2, "against_ZBL": "all stop the atoms closer together"}}, {"energy_eV": 3000, "distance_Å": {"r²SCAN": 0.4986, "LDA": 0.498, "PBE0": 0.4985, "ωB97M-V": 0.4986, "Hartree–Fock": 0.4989, "ZBL": 0.52, "Kr–C": 0.4997, "Molière": 0.542}, "formulas'_errors_in_%_of_r²SCAN's_distance": {"ZBL": 4.2, "Kr–C": 0.2, "Molière": 8.7}, "of_the_methods_but_Hartree–Fock": {"spread_in_%_of_r²SCAN's_distance": 0.1, "against_ZBL": "all stop the atoms closer together"}}]}, "momentum_transfer_cross_section": {"about": "The classical scattering integral of 1 − cos θ over the impact area, at that energy in the centre-of-mass frame, by our own quadrature. A calculated curve counts only where it's positive, so the pair's attraction is left out. The nuclear stopping is the energy that the moving atom loses to one at rest, integrated over the impact area, and so is that area times half its loss in a head-on collision. It's for the elements' mean masses, and leaves out electronic stopping.", "values": [{"energy_eV": 100, "area_Å²": {"r²SCAN": 4.79, "LDA": 4.72, "PBE0": 4.8, "ωB97M-V": 4.8, "Hartree–Fock": 4.93, "MP2": 4.75, "CCSD(T)": 4.79, "ZBL": 5.6, "Kr–C": 4.85, "Molière": 5.28}, "formulas'_errors_in_%_of_r²SCAN's_area": {"ZBL": 16.8, "Kr–C": 1.2, "Molière": 10.1}, "nuclear_stopping": {"Se on W": {"energy_in_the_laboratory_eV": 143, "eV_Å²": {"r²SCAN": 288.0, "ZBL": 336.0}}, "W on Se": {"energy_in_the_laboratory_eV": 333, "eV_Å²": {"r²SCAN": 670.0, "ZBL": 783.0}}}}, {"energy_eV": 300, "area_Å²": {"r²SCAN": 3.07, "LDA": 3.04, "PBE0": 3.07, "ωB97M-V": 3.07, "Hartree–Fock": 3.11, "MP2": 3.05, "CCSD(T)": 3.06, "ZBL": 3.5, "Kr–C": 3.14, "Molière": 3.54}, "formulas'_errors_in_%_of_r²SCAN's_area": {"ZBL": 14.1, "Kr–C": 2.4, "Molière": 15.5}, "nuclear_stopping": {"Se on W": {"energy_in_the_laboratory_eV": 429, "eV_Å²": {"r²SCAN": 553.0, "ZBL": 631.0}}, "W on Se": {"energy_in_the_laboratory_eV": 998, "eV_Å²": {"r²SCAN": 1290.0, "ZBL": 1470.0}}}}, {"energy_eV": 1000, "area_Å²": {"r²SCAN": 1.73, "LDA": 1.72, "PBE0": 1.72, "ωB97M-V": 1.73, "Hartree–Fock": 1.73, "MP2": 1.72, "CCSD(T)": 1.72, "ZBL": 1.96, "Kr–C": 1.79, "Molière": 2.1}, "formulas'_errors_in_%_of_r²SCAN's_area": {"ZBL": 13.9, "Kr–C": 4.0, "Molière": 21.8}, "nuclear_stopping": {"Se on W": {"energy_in_the_laboratory_eV": 1430, "eV_Å²": {"r²SCAN": 1040.0, "ZBL": 1180.0}}, "W on Se": {"energy_in_the_laboratory_eV": 3328, "eV_Å²": {"r²SCAN": 2410.0, "ZBL": 2750.0}}}}, {"energy_eV": 3000, "area_Å²": {"r²SCAN": 0.967, "LDA": 0.965, "PBE0": 0.967, "ωB97M-V": 0.967, "Hartree–Fock": 0.968, "ZBL": 1.07, "Kr–C": 0.987, "Molière": 1.17}, "formulas'_errors_in_%_of_r²SCAN's_area": {"ZBL": 10.7, "Kr–C": 2.0, "Molière": 21.0}, "nuclear_stopping": {"Se on W": {"energy_in_the_laboratory_eV": 4289, "eV_Å²": {"r²SCAN": 1740.0, "ZBL": 1930.0}}, "W on Se": {"energy_in_the_laboratory_eV": 9984, "eV_Å²": {"r²SCAN": 4060.0, "ZBL": 4490.0}}}}]}, "electronic_states": {"about": "In r²SCAN. The screening is the energy as a share of the bare nuclei's repulsion. The spin is the excess of electrons with one spin over those with the other, or 2S. Where S² is well over S(S + 1), the determinant mixes several spin states, and its spin needn't be the true ground state's. Other methods' spins are given where their lowest configuration's differs. A dipole is positive if the second atom's end is. The next configuration's energy is over the lowest's, and is given only where one that was run lies within 1 eV. It has to differ in its numbers of σ, π, δ or φ electrons, or of doubly filled orbitals.", "values": [{"distance_Å": 0.35, "screening": 0.0833, "electrons": "40 σ, 44 π, 20 δ, 4 φ", "spin": 0, "S²": 0.0, "highest_filled_level_eV": -2.7, "dipole_D": 1.96, "spin_in_other_methods": {"Hartree–Fock": 2}, "next_configuration_eV": 0.45, "starts_tried": 8}, {"distance_Å": 0.4, "screening": 0.0648, "electrons": "39 σ, 45 π, 20 δ, 4 φ", "spin": 2, "S²": 2.01, "highest_filled_level_eV": -2.78, "dipole_D": 0.78, "spin_in_other_methods": {"LDA": 0}, "next_configuration_eV": 0.32, "starts_tried": 15}, {"distance_Å": 0.45, "screening": 0.0514, "electrons": "39 σ, 45 π, 20 δ, 4 φ", "spin": 2, "S²": 2.0, "highest_filled_level_eV": -3.02, "dipole_D": 1.9, "next_configuration_eV": 0.01, "starts_tried": 13}, {"distance_Å": 0.5, "screening": 0.041, "electrons": "40 σ, 44 π, 20 δ, 4 φ", "spin": 0, "S²": 0.0, "highest_filled_level_eV": -3.33, "dipole_D": -2.74, "spin_in_other_methods": {"Hartree–Fock": 2}, "next_configuration_eV": 0.34, "starts_tried": 11}, {"distance_Å": 0.6, "screening": 0.0257, "electrons": "40 σ, 44 π, 20 δ, 4 φ", "spin": 0, "S²": 0.0, "highest_filled_level_eV": -4.15, "dipole_D": -3.56, "starts_tried": 8}, {"distance_Å": 0.7, "screening": 0.0166, "electrons": "40 σ, 44 π, 20 δ, 4 φ", "spin": 0, "S²": 0.0, "highest_filled_level_eV": -4.2, "dipole_D": -3.28, "starts_tried": 7}, {"distance_Å": 0.8, "screening": 0.0112, "electrons": "40 σ, 44 π, 20 δ, 4 φ", "spin": 0, "S²": 0.0, "highest_filled_level_eV": -4.29, "dipole_D": -2.85, "starts_tried": 7}, {"distance_Å": 0.9, "screening": 0.00773, "electrons": "40 σ, 44 π, 20 δ, 4 φ", "spin": 0, "S²": 0.0, "highest_filled_level_eV": -4.42, "dipole_D": -2.38, "starts_tried": 7}, {"distance_Å": 1.0, "screening": 0.00538, "electrons": "40 σ, 44 π, 20 δ, 4 φ", "spin": 0, "S²": 0.0, "highest_filled_level_eV": -4.53, "dipole_D": -1.86, "starts_tried": 13}, {"distance_Å": 1.1, "screening": 0.00377, "electrons": "40 σ, 44 π, 20 δ, 4 φ", "spin": 0, "S²": 0.0, "highest_filled_level_eV": -4.61, "dipole_D": -1.41, "starts_tried": 16}, {"distance_Å": 1.2, "screening": 0.00265, "electrons": "41 σ, 44 π, 19 δ, 4 φ", "spin": 2, "S²": 2.01, "highest_filled_level_eV": -4.53, "dipole_D": -1.84, "next_configuration_eV": 0.69, "starts_tried": 39}, {"distance_Å": 1.3, "screening": 0.00183, "electrons": "42 σ, 44 π, 18 δ, 4 φ", "spin": 0, "S²": 1.01, "highest_filled_level_eV": -4.6, "dipole_D": -0.86, "spin_in_other_methods": {"LDA": 2, "PBE0": 2, "ωB97M-V": 2, "Hartree–Fock": 2, "MP2": 2, "CCSD(T)": 2}, "next_configuration_eV": 0.37, "starts_tried": 41}, {"distance_Å": 1.4, "screening": 0.0012, "electrons": "42 σ, 44 π, 18 δ, 4 φ", "spin": 0, "S²": 1.01, "highest_filled_level_eV": -5.08, "dipole_D": -0.2, "spin_in_other_methods": {"LDA": 2, "PBE0": 2, "ωB97M-V": 2, "Hartree–Fock": 2, "MP2": 2, "CCSD(T)": 2}, "next_configuration_eV": 0.86, "starts_tried": 38}, {"distance_Å": 1.5, "screening": 0.000742, "electrons": "42 σ, 44 π, 18 δ, 4 φ", "spin": 0, "S²": 1.01, "highest_filled_level_eV": -4.93, "dipole_D": 0.26, "spin_in_other_methods": {"LDA": 2, "PBE0": 2, "ωB97M-V": 2, "Hartree–Fock": 2, "MP2": 2, "CCSD(T)": 2}, "next_configuration_eV": 0.85, "starts_tried": 35}, {"distance_Å": 1.6, "screening": 0.000414, "electrons": "42 σ, 44 π, 18 δ, 4 φ", "spin": 0, "S²": 1.01, "highest_filled_level_eV": -4.78, "dipole_D": 0.58, "spin_in_other_methods": {"LDA": 2, "PBE0": 2, "ωB97M-V": 2, "Hartree–Fock": 2, "MP2": 2, "CCSD(T)": 2}, "next_configuration_eV": 0.86, "starts_tried": 37}, {"distance_Å": 1.8, "screening": 1.51e-05, "electrons": "42 σ, 44 π, 18 δ, 4 φ", "spin": 0, "S²": 1.01, "highest_filled_level_eV": -4.82, "dipole_D": 1.05, "spin_in_other_methods": {"LDA": 2, "PBE0": 2, "ωB97M-V": 2, "Hartree–Fock": 4, "MP2": 2, "CCSD(T)": 2}, "next_configuration_eV": 0.48, "starts_tried": 40}, {"distance_Å": 2.0, "screening": -0.000164, "electrons": "42 σ, 44 π, 18 δ, 4 φ", "spin": 0, "S²": 1.01, "highest_filled_level_eV": -5.06, "dipole_D": 1.51, "spin_in_other_methods": {"LDA": 2, "PBE0": 2, "ωB97M-V": 2, "Hartree–Fock": 4, "CCSD(T)": 2}, "next_configuration_eV": 0.02, "starts_tried": 42}, {"distance_Å": 2.2, "screening": -0.000242, "electrons": "41 σ, 45 π, 18 δ, 4 φ", "spin": 4, "S²": 6.1, "highest_filled_level_eV": -4.29, "dipole_D": 3.28, "spin_in_other_methods": {"LDA": 2, "ωB97M-V": 2, "CCSD(T)": 2}, "next_configuration_eV": 0.42, "starts_tried": 32}]}, "convergence_with_the_basis": [{"distance_Å": 0.5, "r²SCAN_eV": {"double_zeta": 2998.0, "triple_zeta": 2971.3, "quadruple_zeta": 2966.8}, "triple_over_quadruple_in_%": 0.2}, {"distance_Å": 0.9, "r²SCAN_eV": {"double_zeta": 314.7, "triple_zeta": 311.1, "quadruple_zeta": 309.3}, "triple_over_quadruple_in_%": 0.6}, {"distance_Å": 1.4, "r²SCAN_eV": {"double_zeta": 31.31, "triple_zeta": 30.97, "quadruple_zeta": 30.7}, "triple_over_quadruple_in_%": 0.9}, {"distance_Å": 1.6, "r²SCAN_eV": {"double_zeta": 9.595, "triple_zeta": 9.363, "quadruple_zeta": 9.254}, "triple_over_quadruple_in_%": 1.2}], "against_VASP": {"about": "How close VASP's PAW files can come. These are other runs than those above: r²SCAN without spin and with Fermi smearing of 0.3 eV, for the pair and its atoms, so that both codes treat spin and occupations alike. The values are free energies. VASP had its PBE-made files, a cubic box of 11 Å and the stated cutoff. Its error is against PySCF with all electrons, and includes those of its frozen cores, its overlapping spheres, its cutoff and its box, and that of PySCF's basis. The box's reached 3.5% in tests with Cs, at 3 eV. VASP's error is given as a percentage only where the all-electron repulsion is over 3 eV. A null is a run that didn't converge or finish, as VASP's may not where its spheres overlap far.", "values": [{"distance_Å": 1.1, "all_electrons_eV": 121.3, "VASP_eV": {"Se and W at 400 eV": 68.79, "Se and W_sv at 400 eV": 91.13, "Se_sv_GW and W_sv_GW at 900 eV": 134.2}, "error_in_%": {"Se and W at 400 eV": -43.3, "Se and W_sv at 400 eV": -24.9, "Se_sv_GW and W_sv_GW at 900 eV": 10.6}}, {"distance_Å": 1.2, "all_electrons_eV": 77.29, "VASP_eV": {"Se and W at 400 eV": 50.27, "Se and W_sv at 400 eV": 61.62, "Se_sv_GW and W_sv_GW at 900 eV": 81.63}, "error_in_%": {"Se and W at 400 eV": -35.0, "Se and W_sv at 400 eV": -20.3, "Se_sv_GW and W_sv_GW at 900 eV": 5.6}}, {"distance_Å": 1.3, "all_electrons_eV": 48.21, "VASP_eV": {"Se and W at 400 eV": 35.58, "Se and W_sv at 400 eV": 40.84, "Se_sv_GW and W_sv_GW at 900 eV": 49.66}, "error_in_%": {"Se and W at 400 eV": -26.2, "Se and W_sv at 400 eV": -15.3, "Se_sv_GW and W_sv_GW at 900 eV": 3.0}}, {"distance_Å": 1.4, "all_electrons_eV": 28.54, "VASP_eV": {"Se and W at 400 eV": 23.36, "Se and W_sv at 400 eV": 25.5, "Se_sv_GW and W_sv_GW at 900 eV": 29.08}, "error_in_%": {"Se and W at 400 eV": -18.1, "Se and W_sv at 400 eV": -10.7, "Se_sv_GW and W_sv_GW at 900 eV": 1.9}}, {"distance_Å": 1.5, "all_electrons_eV": 15.52, "VASP_eV": {"Se and W at 400 eV": 13.61, "Se and W_sv at 400 eV": 14.37, "Se_sv_GW and W_sv_GW at 900 eV": 15.74}, "error_in_%": {"Se and W at 400 eV": -12.3, "Se and W_sv at 400 eV": -7.5, "Se_sv_GW and W_sv_GW at 900 eV": 1.4}}, {"distance_Å": 1.6, "all_electrons_eV": 6.985, "VASP_eV": {"Se and W at 400 eV": 6.318, "Se and W_sv at 400 eV": 6.573, "Se_sv_GW and W_sv_GW at 900 eV": 7.059}, "error_in_%": {"Se and W at 400 eV": -9.6, "Se and W_sv at 400 eV": -5.9, "Se_sv_GW and W_sv_GW at 900 eV": 1.1}}, {"distance_Å": 1.8, "all_electrons_eV": -2.054, "VASP_eV": {"Se and W at 400 eV": -2.171, "Se and W_sv at 400 eV": -2.095, "Se_sv_GW and W_sv_GW at 900 eV": -2.057}}, {"distance_Å": 2.0, "all_electrons_eV": -5.337, "VASP_eV": {"Se and W at 400 eV": -5.381, "Se and W_sv at 400 eV": -5.336, "Se_sv_GW and W_sv_GW at 900 eV": -5.346}}, {"distance_Å": 2.2, "all_electrons_eV": -5.982, "VASP_eV": {"Se and W at 400 eV": -5.984, "Se and W_sv at 400 eV": -5.974, "Se_sv_GW and W_sv_GW at 900 eV": -5.987}}, {"distance_Å": 2.4, "all_electrons_eV": -5.491, "VASP_eV": {"Se and W at 400 eV": -5.463, "Se and W_sv at 400 eV": -5.476, "Se_sv_GW and W_sv_GW at 900 eV": -5.488}}]}, "notes_on_the_results": {"doubts": ["At 2, 2.2 Å a coupled-cluster amplitude is over 0.25, so one determinant describes the pair poorly, and MP2 and CCSD(T) are less sure there."]}, "run_times": ["a free atom's levels in PySCF, in r²SCAN and then Hartree–Fock, to choose its frozen core, 2 runs (1 atoms): 7 to 18 s each on 16 vCPUs (AMD EPYC).", "all-electron runs of a free atom in PySCF: a search of its configurations in r²SCAN, and then LDA, PBE0, ωB97M-V, Hartree–Fock, MP2 and CCSD(T), 2 runs (1 atoms): 25 to 309 s each on 16 vCPUs (AMD EPYC).", "all-electron runs of the pair at each distance in PySCF: a search of its configurations in r²SCAN, and then LDA, PBE0, ωB97M-V, Hartree–Fock, MP2 and CCSD(T) (2 atoms): 12,571 s on 32 vCPUs (AMD EPYC).", "a search of the pair's configurations, in all-electron Hartree–Fock in PySCF (2 atoms): 2,233 s on 32 vCPUs (AMD EPYC).", "all-electron runs of a free atom in PySCF, from each high-spin filling of its s and d orbitals: r²SCAN, LDA, PBE0, ωB97M-V, Hartree–Fock, MP2 and CCSD(T) (1 atoms): 292 s on 16 vCPUs (Intel Xeon).", "all-electron r²SCAN single points without spin in PySCF, of the pair and its atoms (2 atoms): 263 s on 16 vCPUs (AMD EPYC)."]}